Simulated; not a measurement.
{"formula": "Nd4MgIr", "space_group": "F-43m", "property": "Bader charges", "method": {"name": "r²SCAN, with Bader's analysis of the density", "program": "our DFT code", "known_error": "In our tests on ten compounds of lanthanides with 4f in the core, our DFT code's charge on the lanthanide was 0.03 to 0.08 e higher than VASP's, and no other element's differed by more."}, "notes": ["Sites are numbered by element in the order of the structure's list, and are given only where an element's atoms differ by 0.05 e or more.", "A Bader charge is not an oxidation state: in a salt it's usually smaller, and in an alloy it also counts how the atoms share the space.", "Our own script averages the atoms' charges, and gives any maximum of the density on a bond between two like atoms of a non-metal or metalloid to those atoms.", "Electrons between the atoms, as in an electride, count as an atom's unless the density has a maximum there.", "The values leave out spin–orbit coupling.", "The remaining notes are on the crystal's structure and ground state.", "Nd is calculated as trivalent, with its 4f electrons held in the core, so their moment and levels are left out. Its PAW file is pslibrary's, regenerated with an added f projector that was set by agreement with VASP.", "The ground state's values with spin–orbit coupling are our DFT code's without it, plus the changes that VASP finds in r²SCAN, since our DFT code can't add it with our PAW files that hold 4f electrons in the core."], "structure": {"cell": {"a": 14.161}, "sites": [["Nd", "16e", 0.0958, 0.0958, 0.0958], ["Nd", "24f", 0.3113, 0, 0], ["Nd", "24g", 0.5615, 0.25, 0.25], ["Mg", "16e", 0.3284, 0.3284, 0.3284], ["Ir", "16e", 0.8913, 0.8913, 0.8913]], "relaxed_in": "r²SCAN", "starting_structure": "a calculated one from the Materials Project"}, "values": {"mean_charges_e": {"Nd": 0.76, "Mg": -0.67, "Ir": -2.34}, "charges_of_unlike_sites_e": {"Nd1": 1.07, "Nd2": 0.45, "Nd3": 0.87}, "mean_basin_volumes_Å3": {"Nd": 28.4, "Mg": 29.8, "Ir": 33.4}, "electrons_outside_the_atoms_per_formula_unit": 0.04}, "ground_state": {"method": "r²SCAN", "program": "our DFT code", "energy_above_hull_meV_per_atom": 0, "magnetic_order_without_4f_moments": "none"}, "notes_on_the_results": {"notes": ["The density has maxima away from the nuclei, whose 0.04 electrons per formula unit belong to no atom."]}, "run_times": {"this_property": ["Our DFT code, r²SCAN single point with Bader charges (24 atoms, 5×5×5 k-mesh): 1.9 min on 4 vCPUs (AMD EPYC)."]}}